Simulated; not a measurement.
{"subject": "Diffusion of P along the coincidence interface of Cu(111) with Ta-terminated trigonal Ta2N(0001)", "series": ["Solutes and the host's own atoms diffusing along the coincidence interface of Cu(111) with Ta-terminated trigonal Ta2N(0001), in which the moving element changes", "Diffusion of P along interfaces of Cu (fcc), in which the liner or cap changes"], "method": "Plane-wave PAW r²SCAN, at a cutoff of 510 eV, with no spin–orbit coupling, zero-point energy, tunnelling or entropy. The periodic cell has 435 sites and one defect, 15.8 Å from its images. Its size is fixed, as are the atoms at its second interface, 14.7 Å away through the Cu and 9.8 Å on the other side. The perfect crystal's cell has 108 sites, and meshes that are about as dense. A learned potential proposed the defect's forms and the hops between them, some of several atoms at once, from 4.5 Å into the Cu, where heights are negative, to 1.0 Å beyond the interface. The guest wasn't tried on the sites of the Ta2N or inside that, where it may lie lower. An optimiser of ours then relaxed on r²SCAN's forces the forms that might be lowest, and the forms and saddles of the lowest routes, aiming at 0.03 eV/Å, on 2 k-points and with a Gaussian smearing of 0.25 eV. Those runs had no spin. It passed by those of the host's hops that the potential, corrected by the case's DFT results, put about 0.3 eV or more under their route's top. For some lesser hop it found only a path that stays under the route's top, and no saddle. Hops in which atoms pass from site to site in a ring round the cell were left out. Each relaxed hop was traced from end to end, in steps that move no atom by more than about 1 Å, so a short one may have no points but its ends and its top. No frequencies were calculated. Each energy is a single point on 12 k-points, with a search for lower electronic states, extrapolated from a smearing of 0.15 eV. There the program solves a few k-points and interpolates to the rest, and the search's trials take a coarser mesh. The other methods are such single points on r²SCAN's deciding structures, on 12 k-points, scaled to their own volume of Cu: PBEsol (480 eV, lengths × 0.9964) and RPBE (480 eV, lengths × 1.0269). Lengths, charges and moments are r²SCAN's. A route is a chain of hops that carries P on without end, at least partly along the named direction, and its migration barrier is its highest point over that defect's lowest form. A guest and its vacancy or extra atom travel together, within about half the cell's width, so routes on which they part are left out. Each activation energy counts from the lowest state in its own cell, so where the interface binds the mover it can have a higher one than the crystal and still carry more. An activation energy adds the cost of forming that defect from the lowest state of P in the same cell, with the host's atoms taken from or given to the perfect crystal.", "known_errors": "In random cases without a gap, a second search, twice as hard and on another potential, changed the easiest direction's value by 0.03 eV on average (2% of the mean value), and by over 0.1 eV in 4 of 32, and the other direction's by 0.02 eV on average (1% of the mean value), and by over 0.1 eV in 3 of 32. In tests, mostly of metals' grain boundaries, a new search in a cell of about twice the area changed the easiest direction's value by 0.15 eV on average (8% of the mean value), and by over 0.1 eV in 7 of 12, and the other direction's by 0.13 eV on average (6% of the mean value), and by over 0.1 eV in 3 of 11. One ordered boundary or interface at 0 K isn't a real one, which is more disordered and has many routes.", "lab_check": "This sort missed its lab check, of activation energies along wires' interfaces. Differences between liners or caps were off by 0.39 eV, or 128% of their measured size. Real liners and caps are often amorphous, and ours are crystals.", "clean_interface": {"method": "r²SCAN", "surface_cells_of_wire_and_partner": [13, 9], "angle_between_their_shortest_lattice_vectors_deg": 13.9, "wire_strain_percent": 0, "partner_principal_strains_percent": [-1.2, -1.2], "wire_thickness_A": 14.7, "partner_thickness_A": 9.8, "wire_atoms_in_a_full_layer": 13, "wire_atoms_added_at_the_interface": 0, "wires_outer_layers": [{"atoms": 13, "spacing_from_the_partners_first_layer_A": 2.23}], "pairs_across_the_interface": {"Cu-N": {"shortest_A": 3.5}, "Cu-Ta": {"shortest_A": 2.48, "within_3.62_A": {"pairs_per_nm2": 51.4, "mean_A": 2.85}}}, "work_of_separation_J_m2": 3.96, "work_of_parting_one_layer_within_the_wire_J_m2": 2.92, "found_by": "learned potentials' searches over translations and the number of the wire's atoms, with the lowest forms relaxed in r²SCAN. The orientation and termination were chosen, and the interface was kept sharp."}, "doubts": ["This cell has three times the area of our usual one for this interface, in which a defect can join its own image, so other movers' values in that one aren't strictly comparable."], "in_the_perfect_crystal": [{"defect": "P on a site", "searched": {"PET-MAD": {"starts": 5, "forms": 1}, "r²SCAN": {"forms": 1}}, "forms": [{"form": "A", "P": {"neighbours_A": {"Cu": [2.53, 2.53, 2.53, 2.53, 2.53, 2.53, 2.53, 2.53, 2.53, 2.53, 2.53, 2.53]}, "next_atom_beyond_those_A": 3.6, "Voronoi_volume_A3": 11.4, "from_the_nearest_Cu_site_A": 0.0, "Bader_charge_e": -0.57}, "over_the_lowest_form_eV": {"r²SCAN": 0.0}}], "lowest_form_over_the_lowest_state_of_P_here_eV": {"r²SCAN": 0.0, "PBEsol": 0.0, "RPBE": 0.0}}, {"defect": "P in place of Cu, with one Cu vacancy", "searched": {"PET-MAD": {"starts": 20, "forms": 5, "paths": 9}, "r²SCAN": {"forms": 1, "paths": 2}}, "forms": [{"form": "A", "P": {"neighbours_A": {"Cu": [2.48, 2.48, 2.48, 2.48, 2.5, 2.53, 2.53, 2.53, 2.53, 2.53, 2.54]}, "next_atom_beyond_those_A": 3.59, "Voronoi_volume_A3": 12.0, "from_the_nearest_Cu_site_A": 0.01, "Bader_charge_e": -0.57}, "emptiest_Cu_site_before_it_was_emptied": {"neighbours_A": {"Cu": [2.53, 2.53, 2.53, 2.53, 2.53, 2.53, 2.53, 2.53, 2.53, 2.53, 2.53, 2.53]}, "next_atom_beyond_those_A": 3.58, "Voronoi_volume_A3": 11.4}, "nearest_atom_to_that_site_now_A": 2.47, "P_to_that_A": 2.52, "over_the_lowest_form_eV": {"r²SCAN": 0.0}}], "lowest_form_over_the_lowest_state_of_P_here_eV": {"r²SCAN": 0.88, "PBEsol": 1.01, "RPBE": 0.78}, "main_hops": [{"hop": 1, "between_forms": ["A", "A"], "atoms_that_move_A": [["P", 2.52]], "P_at_the_top": {"neighbours_A": {"Cu": [2.25, 2.25, 2.26, 2.26]}, "next_atom_beyond_those_A": 2.73, "Voronoi_volume_A3": 14.1, "Bader_charge_e": -0.41}, "top_over_its_two_ends_eV": {"r²SCAN": [0.6, 0.6]}, "top_over_the_lowest_form_eV": {"r²SCAN": 0.6}}, {"hop": 2, "between_forms": ["A", "A"], "atoms_that_move_A": [["Cu", 2.42]], "Cu_at_the_top": {"neighbours_A": {"P": [2.25], "Cu": [2.34, 2.36, 2.37, 2.68, 2.68, 2.79, 2.79]}, "next_atom_beyond_those_A": 3.22, "Voronoi_volume_A3": 14.4, "Bader_charge_e": 0.15}, "top_over_its_two_ends_eV": {"r²SCAN": [0.62, 0.62]}, "top_over_the_lowest_form_eV": {"r²SCAN": 0.62}}], "lowest_route_in_any_direction": {"hops_in_a_repeat": 4, "repeat_A": 2.53, "highest_hop": 2, "migration_barrier_eV": {"r²SCAN": 0.62, "PBEsol": 0.63, "RPBE": 0.51}}}, {"defect": "P as an interstitial, or on a site beside an interstitial Cu atom", "searched": {"PET-MAD": {"starts": 59, "forms": 5, "paths": 168}, "r²SCAN": {"forms": 1, "paths": 2, "further_tops_looked_at": 1}}, "forms": [{"form": "A", "P": {"neighbours_A": {"Cu": [2.06, 2.15, 2.15, 2.15, 2.16, 2.39]}, "next_atom_beyond_those_A": 2.72, "Voronoi_volume_A3": 9.7, "from_the_nearest_Cu_site_A": 1.21, "Bader_charge_e": -0.43}, "host_atoms_well_off_their_sites": 1, "over_the_lowest_form_eV": {"r²SCAN": 0.0}}], "lowest_form_over_the_lowest_state_of_P_here_eV": {"r²SCAN": 2.29, "PBEsol": 2.42, "RPBE": 1.87}, "main_hops": [{"hop": 1, "between_forms": ["A", "A"], "atoms_that_move_A": [["P", 1.71], ["Cu", 1.21]], "P_at_the_top": {"neighbours_A": {"Cu": [2.02, 2.02, 2.27, 2.28, 2.28, 2.28]}, "next_atom_beyond_those_A": 2.79, "Voronoi_volume_A3": 9.8, "Bader_charge_e": -0.4}, "top_over_its_two_ends_eV": {"r²SCAN": [0.63, 0.63]}, "top_over_the_lowest_form_eV": {"r²SCAN": 0.63}}], "lowest_route_in_any_direction": {"hops_in_a_repeat": 2, "repeat_A": 2.53, "highest_hop": 1, "migration_barrier_eV": {"r²SCAN": 0.63, "PBEsol": 0.64, "RPBE": 0.55}}}], "at_the_interface": [{"defect": "P on a site", "searched": {"PET-MAD": {"starts": 26, "forms": 10}, "r²SCAN": {"forms": 2}}, "forms": [{"form": "A", "P": {"height_A": -1.57, "neighbours_A": {"Cu": [2.28, 2.28, 2.28, 2.44, 2.45, 2.45, 2.51, 2.52, 2.52], "Ta": [2.45]}, "next_atom_beyond_those_A": 3.4, "Voronoi_volume_A3": 10.7, "from_the_nearest_Cu_site_A": 0.11, "Bader_charge_e": -0.69}, "over_the_lowest_form_eV": {"r²SCAN": 0.0}}], "lowest_form_over_the_lowest_state_of_P_here_eV": {"r²SCAN": 0.0, "PBEsol": 0.0, "RPBE": 0.0}}, {"defect": "P in place of Cu, with one Cu vacancy", "searched": {"PET-MAD": {"starts": 270, "forms": 217, "paths": 230}, "r²SCAN": {"forms": 17, "paths": 12, "further_tops_looked_at": 6}}, "forms": [{"form": "A", "P": {"height_A": -0.98, "neighbours_A": {"Cu": [2.27, 2.34, 2.34, 2.39, 2.54, 2.57], "Ta": [2.49, 2.65]}, "next_atom_beyond_those_A": 3.09, "Voronoi_volume_A3": 12.4, "from_the_nearest_Cu_site_A": 0.24, "Bader_charge_e": -0.85}, "emptiest_Cu_site_before_it_was_emptied": {"height_A": -1.46, "neighbours_A": {"Cu": [2.38, 2.38, 2.38, 2.46, 2.46, 2.46, 2.48, 2.48, 2.48], "Ta": [2.48]}, "next_atom_beyond_those_A": 3.43, "Voronoi_volume_A3": 11.2}, "nearest_atom_to_that_site_now_A": 2.16, "P_to_that_A": 2.52, "over_the_lowest_form_eV": {"r²SCAN": 0.0}}, {"form": "B", "P": {"height_A": -0.96, "neighbours_A": {"Cu": [2.26, 2.32, 2.4, 2.59, 2.61], "Ta": [2.5, 2.71, 2.75]}, "next_atom_beyond_those_A": 2.93, "Voronoi_volume_A3": 13.3, "from_the_nearest_Cu_site_A": 0.44, "Bader_charge_e": -0.92}, "emptiest_Cu_site_before_it_was_emptied": {"height_A": -1.46, "neighbours_A": {"Cu": [2.38, 2.38, 2.38, 2.46, 2.46, 2.46, 2.48, 2.48, 2.48], "Ta": [2.48]}, "next_atom_beyond_those_A": 3.43, "Voronoi_volume_A3": 11.2}, "nearest_atom_to_that_site_now_A": 2.1, "P_to_that_A": 2.1, "over_the_lowest_form_eV": {"r²SCAN": 0.03}}, {"form": "C", "P": {"height_A": -0.96, "neighbours_A": {"Cu": [2.31, 2.38, 2.46, 2.5, 2.54, 2.59, 2.83], "Ta": [2.61, 2.64, 2.82]}, "next_atom_beyond_those_A": 3.17, "Voronoi_volume_A3": 13.0, "from_the_nearest_Cu_site_A": 0.09, "Bader_charge_e": -0.91}, "emptiest_Cu_site_before_it_was_emptied": {"height_A": -1.1, "neighbours_A": {"Cu": [2.42, 2.44, 2.44, 2.46, 2.46, 2.52, 2.67, 2.71, 3.0], "Ta": [2.56, 2.87]}, "next_atom_beyond_those_A": 3.23, "Voronoi_volume_A3": 12.6}, "nearest_atom_to_that_site_now_A": 2.1, "P_to_that_A": 2.49, "over_the_lowest_form_eV": {"r²SCAN": 0.85}}, {"form": "D", "P": {"height_A": -0.89, "neighbours_A": {"Cu": [2.31, 2.33, 2.39, 2.4, 2.45], "Ta": [2.47, 2.61]}, "next_atom_beyond_those_A": 2.89, "Voronoi_volume_A3": 12.6, "from_the_nearest_Cu_site_A": 0.37, "Bader_charge_e": -0.87}, "emptiest_Cu_site_before_it_was_emptied": {"height_A": -1.1, "neighbours_A": {"Cu": [2.42, 2.44, 2.44, 2.46, 2.46, 2.52, 2.67, 2.71, 3.0], "Ta": [2.56, 2.87]}, "next_atom_beyond_those_A": 3.23, "Voronoi_volume_A3": 12.6}, "nearest_atom_to_that_site_now_A": 2.15, "P_to_that_A": 5.24, "over_the_lowest_form_eV": {"r²SCAN": 0.94}}, {"form": "E", "P": {"height_A": -0.9, "neighbours_A": {"Cu": [2.35, 2.38, 2.39, 2.39, 2.39], "Ta": [2.47, 2.62]}, "next_atom_beyond_those_A": 2.95, "Voronoi_volume_A3": 13.2, "from_the_nearest_Cu_site_A": 0.29, "Bader_charge_e": -0.86}, "emptiest_Cu_site_before_it_was_emptied": {"height_A": -1.04, "neighbours_A": {"Cu": [2.39, 2.44, 2.51, 2.52, 2.55, 2.55, 2.57, 2.67, 3.0], "Ta": [2.64, 2.76, 2.98]}, "next_atom_beyond_those_A": 3.5, "Voronoi_volume_A3": 12.6}, "nearest_atom_to_that_site_now_A": 2.16, "P_to_that_A": 2.69, "over_the_lowest_form_eV": {"r²SCAN": 1.19}}, {"form": "F", "P": {"height_A": -0.89, "neighbours_A": {"Cu": [2.31, 2.35, 2.4, 2.4, 2.42, 2.66], "Ta": [2.47, 2.63]}, "next_atom_beyond_those_A": 2.92, "Voronoi_volume_A3": 12.1, "from_the_nearest_Cu_site_A": 0.36, "Bader_charge_e": -0.87}, "emptiest_Cu_site_before_it_was_emptied": {"height_A": -1.04, "neighbours_A": {"Cu": [2.39, 2.44, 2.51, 2.52, 2.55, 2.55, 2.57, 2.67, 3.0], "Ta": [2.64, 2.76, 2.98]}, "next_atom_beyond_those_A": 3.5, "Voronoi_volume_A3": 12.6}, "nearest_atom_to_that_site_now_A": 2.02, "P_to_that_A": 4.53, "over_the_lowest_form_eV": {"r²SCAN": 1.33}}], "lowest_form_over_the_lowest_state_of_P_here_eV": {"r²SCAN": 0.21, "PBEsol": 0.3}, "main_hops": [{"hop": 1, "between_forms": ["C", "E"], "atoms_that_move_A": [["P", 2.65]], "P_at_the_top": {"height_A": -0.92, "neighbours_A": {"Cu": [2.22, 2.38, 2.61, 2.62, 2.75, 2.8], "Ta": [2.42, 2.71]}, "next_atom_beyond_those_A": 3.0, "Voronoi_volume_A3": 14.3, "Bader_charge_e": -0.82}, "top_over_its_two_ends_eV": {"r²SCAN": [0.45, 0.11]}, "top_over_the_lowest_form_eV": {"r²SCAN": 1.3}}, {"hop": 2, "between_forms": ["one that isn't listed", "F"], "atoms_that_move_A": [["Cu", 1.92]], "Cu_at_the_top": {"height_A": -0.99, "neighbours_A": {"Cu": [2.37, 2.38, 2.47, 2.8, 2.96, 2.98, 2.98, 3.05], "Ta": [2.64, 2.66, 2.98]}, "next_atom_beyond_those_A": 3.36, "Voronoi_volume_A3": 15.2, "Bader_charge_e": -0.22}, "top_over_the_lowest_form_eV": {"r²SCAN": 1.36}}, {"hop": 3, "between_forms": ["one that isn't listed", "one that isn't listed"], "atoms_that_move_A": [["Cu", 2.39], ["Cu", 2.28]], "Cu_at_the_top": {"height_A": -1.2, "neighbours_A": {"Cu": [2.34, 2.36, 2.4, 2.54, 2.54, 2.62], "Ta": [2.49]}, "next_atom_beyond_those_A": 2.92, "Voronoi_volume_A3": 13.1, "Bader_charge_e": -0.18}, "top_over_the_lowest_form_eV": {"r²SCAN": 1.38}}, {"hop": 4, "between_forms": ["D", "F"], "atoms_that_move_A": [["Cu", 2.3]], "Cu_at_the_top": {"height_A": -1.06, "neighbours_A": {"Cu": [2.35, 2.43, 2.48, 2.51, 2.74, 2.76], "Ta": [2.55, 2.87]}, "next_atom_beyond_those_A": 3.09, "Voronoi_volume_A3": 14.8, "Bader_charge_e": -0.19}, "top": "A saddle that converged only to 0.17 eV/Å.", "top_over_its_two_ends_eV": {"r²SCAN": [0.52, 0.14]}, "top_over_the_lowest_form_eV": {"r²SCAN": 1.46}}], "lowest_route_along_[-101]": {"hops_in_a_repeat": 19, "repeat_A": {"[-101]": 8.85, "[1-21]": 2.19}, "highest_hop": 4, "migration_barrier_eV": {"r²SCAN": 1.46, "PBEsol": 1.46, "RPBE": 1.11}}, "lowest_route_along_[1-21]": {"hops_in_a_repeat": 19, "repeat_A": {"[-101]": 8.85, "[1-21]": 2.19}, "highest_hop": 4, "migration_barrier_eV": {"r²SCAN": 1.46, "PBEsol": 1.46, "RPBE": 1.11}}}, {"defect": "P as an interstitial, or on a site beside an interstitial Cu atom", "not_calculated": "The learned potential put this defect's forms, and any routes that it found, over 1 eV above another's."}], "result": {"in the perfect crystal": {"carried_in_r²SCAN_by": "P in place of Cu, with one Cu vacancy", "activation_energy_eV": {"r²SCAN": 1.5, "PBEsol": 1.64, "RPBE": 1.29}}, "along [-101]": {"carried_in_r²SCAN_by": "P in place of Cu, with one Cu vacancy", "activation_energy_eV": {"r²SCAN": 1.67, "PBEsol": 1.76, "RPBE": 1.47}}, "along [1-21]": {"carried_in_r²SCAN_by": "P in place of Cu, with one Cu vacancy", "activation_energy_eV": {"r²SCAN": 1.67, "PBEsol": 1.76, "RPBE": 1.47}}, "segregation_energy_eV_negative_if_bound": {"r²SCAN": -0.92, "PBEsol": -0.87, "RPBE": -0.87}, "easiest_top_over_the_lowest_state_in_the_perfect_crystal_eV": {"r²SCAN": 0.75, "PBEsol": 0.89, "RPBE": 0.6}, "easiest_direction_less_the_perfect_crystal_eV": {"r²SCAN": 0.16, "PBEsol": 0.12, "RPBE": 0.17}, "agreement": "The methods agree on the sign. In r²SCAN, PBEsol and RPBE the activation energy is higher along the interface. They span 0.05 eV, or 29% of the largest.", "with_the_segregation_energy_counted": {"about": "That difference plus the segregation energy is the change in the activation energy of the flux of P, while it's dilute and in equilibrium with the perfect crystal. A strongly bound one soon fills its sites, and then gains less.", "easiest_direction_less_the_perfect_crystal_eV": {"r²SCAN": -0.75, "PBEsol": -0.75, "RPBE": -0.69}, "agreement": "The methods agree on the sign. In r²SCAN, PBEsol and RPBE that flux has a lower activation energy along the interface. They span 0.06 eV, or 8% of the largest."}, "log10_rates": {"about": "The common logarithm of (kT/h) exp(−E/kT), per second, with that activation energy as E. The prefactor is assumed, and entropies and correlation are left out, so it may be off by a few powers of ten.", "at_100_C": {"easiest direction": {"r²SCAN": -9.7, "PBEsol": -10.9, "RPBE": -7.0, "spread": 3.9}, "perfect crystal": {"r²SCAN": -7.4, "PBEsol": -9.3, "RPBE": -4.5, "spread": 4.8}}, "at_400_C": {"easiest direction": {"r²SCAN": 0.6, "PBEsol": -0.0, "RPBE": 2.1, "spread": 2.1}, "perfect crystal": {"r²SCAN": 1.9, "PBEsol": 0.9, "RPBE": 3.5, "spread": 2.6}}}}, "structures": {"of": "P in place of Cu, with one Cu vacancy, at the interface, relaxed in r²SCAN", "cell_A": [[11.3773, 10.9478, 0.0], [-15.1698, 4.3791, 0.0], [0.0, 0.0, 24.4581]], "interface_at_z_A": 12.23, "symbols": "N N N N N N N N N Ta Ta Ta Ta Ta Ta Ta Ta Ta N N N N N N N N N Ta Ta Ta Ta Ta Ta Ta Ta Ta N N N N N N N N N Ta Ta Ta Ta Ta Ta Ta Ta Ta Cu Cu Cu Cu Cu Cu Cu Cu Cu Cu Cu Cu Cu Cu Cu Cu Cu Cu Cu Cu Cu Cu Cu Cu Cu Cu Cu Cu Cu Cu Cu Cu Cu Cu Cu Cu Cu Cu Cu Ta Ta Ta Ta Ta Ta Ta Ta Ta N N N N N N N N N Ta Ta Ta Ta Ta Ta Ta Ta Ta Ta Ta Ta Ta Ta Ta Ta Ta Ta Ta Ta Ta Ta Ta Ta Ta Ta Ta N N N N N N N N N Ta Ta Ta Ta Ta Ta Ta Ta Ta Ta Ta Ta Ta Ta Ta Ta Ta Ta Ta Ta Ta Ta Ta Ta Ta Ta Ta N N N N N N N N N Ta Ta Ta Ta Ta Ta Ta Ta Ta Ta Ta Ta Ta Ta Ta Ta Ta Ta Cu Cu Cu Cu Cu Cu Cu Cu Cu Cu Cu Cu Cu Cu Cu Cu Cu Cu Cu Cu Cu Cu Cu Cu Cu Cu Cu Cu Cu Cu Cu Cu Cu Cu Cu Cu Cu Cu Cu Cu Cu Cu Cu Cu Cu Cu Cu Cu Cu Cu Cu Cu Cu Cu Cu Cu Cu Cu Cu Cu Cu Cu Cu Cu Cu Cu Cu Cu Cu Cu Cu Cu Cu Cu Cu Cu Cu Cu Cu Cu Cu Cu Cu Cu Cu Cu Cu Cu Cu Cu Cu Cu Cu Cu Cu Cu Cu Cu Cu Cu Cu Cu Cu Cu Cu Cu Cu Cu Cu Cu Cu Cu Cu Cu Cu Cu Cu Cu Cu Cu Cu Cu Cu Cu Cu Cu Cu Cu Cu Cu Cu Cu Cu Cu Cu Cu Cu Cu Cu Cu Cu Cu Cu Cu Cu Cu Cu Cu Cu Cu Cu Cu Cu Cu Cu Cu Cu Cu Cu Cu Cu Cu Cu Cu Cu Cu Cu Cu Cu Cu Cu Cu Cu Cu Cu Cu Cu Cu Cu Cu Cu Cu Cu Cu Cu Cu Cu Cu Cu Cu Cu Cu Cu Cu Cu Cu Cu Cu Cu Cu Cu Cu Cu Cu Cu Cu Cu Cu Cu Cu Cu Cu Cu Cu Cu Cu Cu Cu Cu Cu Cu Cu Cu Cu Cu Cu Cu Cu Cu Cu Cu Cu P", "lowest_form_A": [[1.26, 7.54, 19.55], [5.49, 3.16, 19.59], [-1.69, 6.8, 19.56], [3.37, 5.35, 19.55], [2.53, 2.43, 19.56], [-4.65, 6.08, 19.56], [0.41, 4.61, 19.55], [-0.44, 1.72, 19.59], [-2.54, 3.87, 19.59], [0.0, 6.32, 20.85], [4.21, 1.93, 20.85], [-2.97, 5.6, 20.85], [2.1, 4.14, 20.85], [1.27, 1.22, 20.85], [2.94, 7.04, 20.85], [-0.84, 3.46, 20.9], [7.21, 2.64, 20.9], [5.0, 4.84, 20.9], [-5.07, 14.11, 19.55], [-0.83, 9.73, 19.59], [-8.01, 13.37, 19.56], [-2.95, 11.92, 19.55], [-3.79, 9.0, 19.56], [-10.97, 12.65, 19.56], [-5.91, 11.18, 19.55], [-6.76, 8.29, 19.59], [-8.87, 10.44, 19.59], [-6.32, 12.89, 20.85], [-2.11, 8.5, 20.85], [-9.29, 12.17, 20.85], [-4.23, 10.71, 20.85], [-5.05, 7.79, 20.85], [-3.38, 13.61, 20.85], [-7.16, 10.03, 20.9], [0.88, 9.21, 20.9], [-1.32, 11.41, 20.9], [3.78, 16.3, 19.55], [8.02, 11.92, 19.59], [0.84, 15.56, 19.56], [5.9, 14.11, 19.55], [5.06, 11.19, 19.56], [-2.12, 14.84, 19.56], [2.94, 13.37, 19.55], [2.09, 10.48, 19.59], [-0.02, 12.63, 19.59], [2.53, 15.08, 20.85], [6.74, 10.69, 20.85], [-0.44, 14.36, 20.85], [4.62, 12.9, 20.85], [3.8, 9.98, 20.85], [5.47, 15.8, 20.85], [1.68, 12.22, 20.9], [9.73, 11.4, 20.9], [7.53, 13.6, 20.9], [5.65, 5.27, 23.28], [-4.49, 5.15, 23.07], [0.28, 0.52, 23.12], [-0.79, 2.68, 23.28], [-1.87, 5.09, 23.12], [-3.38, 7.3, 23.03], [1.64, 2.77, 23.07], [0.53, 4.94, 23.03], [-0.96, 7.4, 23.07], [4.1, 3.13, 23.12], [3.03, 5.29, 23.03], [1.48, 7.28, 23.03], [6.5, 2.99, 23.28], [-0.67, 11.84, 23.28], [-10.81, 11.72, 23.07], [-6.04, 7.09, 23.12], [-7.12, 9.25, 23.28], [-8.19, 11.66, 23.12], [-9.7, 13.86, 23.03], [-4.68, 9.33, 23.07], [-5.79, 11.51, 23.03], [-7.28, 13.97, 23.07], [-2.22, 9.7, 23.12], [-3.29, 11.86, 23.03], [-4.84, 13.85, 23.03], [0.18, 9.56, 23.28], [8.18, 14.03, 23.28], [-1.96, 13.91, 23.07], [2.81, 9.28, 23.12], [1.73, 11.44, 23.28], [0.66, 13.85, 23.12], [-0.85, 16.05, 23.03], [4.17, 11.52, 23.07], [3.06, 13.7, 23.03], [1.57, 16.16, 23.07], [6.62, 11.89, 23.12], [5.56, 14.05, 23.03], [4.01, 16.04, 23.03], [9.03, 11.75, 23.28], [5.91, 1.48, 13.33], [3.79, 3.63, 13.31], [-3.37, 7.29, 13.25], [1.7, 5.82, 13.4], [0.85, 2.92, 13.3], [2.52, 8.71, 13.34], [-1.21, 5.1, 13.33], [6.77, 4.39, 13.42], [4.65, 6.51, 13.35], [1.27, 7.53, 14.68], [5.46, 3.15, 14.65], [-1.69, 6.81, 14.62], [3.39, 5.34, 14.67], [2.54, 2.38, 14.6], [-4.62, 6.08, 14.62], [0.43, 4.6, 14.67], [-0.39, 1.69, 14.63], [-2.51, 3.9, 14.64], [0.0, 6.32, 15.93], [4.21, 1.93, 15.92], [-2.94, 5.59, 15.91], [2.11, 4.12, 15.93], [1.27, 1.21, 15.91], [2.96, 7.05, 15.94], [-0.84, 3.39, 15.93], [7.17, 2.67, 15.95], [5.06, 4.86, 15.94], [5.89, 1.46, 18.29], [3.79, 3.64, 18.29], [-3.38, 7.3, 18.28], [1.68, 5.84, 18.27], [0.84, 2.91, 18.28], [8.85, 2.19, 18.29], [-1.27, 5.1, 18.29], [6.74, 4.38, 18.31], [4.64, 6.57, 18.29], [-0.39, 8.04, 13.36], [-2.55, 10.24, 13.34], [-9.69, 13.86, 13.26], [-4.63, 12.41, 13.4], [-5.5, 9.5, 13.35], [-3.78, 15.29, 13.34], [-7.54, 11.68, 13.34], [0.42, 10.95, 13.38], [-1.68, 13.11, 13.33], [-5.05, 14.11, 14.67], [-0.86, 9.73, 14.64], [-8.02, 13.39, 14.63], [-2.94, 11.92, 14.67], [-3.79, 8.98, 14.62], [-10.94, 12.65, 14.62], [-5.89, 11.18, 14.68], [-6.72, 8.24, 14.66], [-8.84, 10.48, 14.66], [-6.32, 12.89, 15.93], [-2.1, 8.5, 15.91], [-9.27, 12.16, 15.91], [-4.2, 10.69, 15.93], [-5.05, 7.78, 15.91], [-3.36, 13.62, 15.92], [-7.16, 9.96, 15.93], [0.84, 9.24, 15.93], [-1.26, 11.43, 15.93], [-0.43, 8.03, 18.28], [-2.53, 10.21, 18.29], [-9.7, 13.86, 18.28], [-4.64, 12.4, 18.27], [-5.49, 9.48, 18.28], [2.52, 8.76, 18.29], [-7.59, 11.67, 18.29], [0.42, 10.94, 18.31], [-1.68, 13.13, 18.29], [8.46, 10.23, 13.35], [6.29, 12.43, 13.35], [-0.84, 16.04, 13.14], [4.2, 14.6, 13.4], [3.34, 11.69, 13.35], [5.03, 17.48, 13.33], [1.3, 13.88, 13.34], [9.29, 13.13, 13.38], [7.16, 15.29, 13.35], [3.79, 16.3, 14.68], [8.0, 11.92, 14.64], [0.81, 15.58, 14.61], [5.9, 14.11, 14.68], [5.06, 11.17, 14.63], [-2.06, 14.86, 14.59], [2.95, 13.37, 14.68], [2.12, 10.44, 14.65], [0.0, 12.66, 14.64], [2.52, 15.08, 15.93], [6.74, 10.7, 15.91], [-0.42, 14.35, 15.91], [4.64, 12.88, 15.93], [3.8, 9.97, 15.91], [5.49, 15.81, 15.94], [1.68, 12.16, 15.93], [9.7, 11.43, 15.93], [7.59, 13.62, 15.93], [8.42, 10.22, 18.28], [6.32, 12.4, 18.29], [-0.85, 16.05, 18.28], [4.21, 14.59, 18.28], [3.36, 11.67, 18.28], [11.37, 10.95, 18.28], [1.25, 13.86, 18.29], [9.26, 13.13, 18.31], [7.16, 15.32, 18.29], [6.73, 4.37, 0.89], [-3.36, 4.44, 0.81], [-4.65, 6.58, 0.72], [0.46, 2.14, 0.82], [-0.81, 4.33, 0.76], [-2.13, 6.56, 0.72], [2.95, 2.18, 0.73], [1.73, 4.36, 0.69], [0.37, 6.53, 0.68], [5.4, 2.17, 0.82], [4.22, 4.43, 0.77], [2.92, 6.62, 0.68], [7.93, 2.17, 0.76], [-0.83, 1.44, 2.86], [-2.11, 3.66, 2.86], [-3.38, 5.85, 2.83], [1.7, 1.45, 2.86], [0.43, 3.65, 2.83], [-0.86, 5.84, 2.8], [4.19, 1.44, 2.86], [2.94, 3.64, 2.82], [1.68, 5.84, 2.78], [0.4, 8.02, 2.82], [5.45, 3.63, 2.86], [4.19, 5.85, 2.82], [2.94, 8.03, 2.8], [-2.11, 5.11, 4.89], [-3.38, 7.3, 4.89], [1.68, 2.92, 4.91], [0.41, 5.12, 4.88], [-0.85, 7.3, 4.88], [4.19, 2.92, 4.92], [2.93, 5.11, 4.89], [1.68, 7.3, 4.89], [6.72, 2.91, 4.91], [5.46, 5.1, 4.89], [-4.65, 5.1, 4.88], [0.42, 0.72, 4.92], [-0.84, 2.92, 4.9], [-0.84, 4.35, 6.96], [-2.11, 6.55, 6.92], [2.94, 2.2, 7.0], [1.66, 4.4, 6.96], [0.4, 6.57, 6.99], [5.45, 2.19, 7.0], [4.21, 4.4, 6.98], [2.93, 6.58, 6.98], [7.97, 2.18, 6.96], [6.72, 4.36, 6.96], [-3.37, 4.36, 6.93], [-4.67, 6.57, 6.92], [0.41, 2.18, 6.97], [0.46, 3.59, 9.1], [-0.87, 5.72, 9.03], [4.15, 1.49, 9.15], [2.96, 3.74, 8.98], [1.66, 5.85, 9.09], [0.36, 8.01, 9.09], [5.46, 3.63, 9.08], [4.2, 5.91, 9.08], [2.86, 8.1, 9.03], [-0.86, 1.47, 9.04], [-2.14, 3.61, 9.02], [-3.42, 5.81, 8.9], [1.69, 1.46, 9.02], [2.33, 2.8, 11.12], [0.57, 4.89, 11.2], [-0.95, 6.86, 11.14], [3.01, 5.27, 11.19], [1.51, 7.29, 11.21], [6.95, 2.94, 11.16], [5.38, 4.95, 11.19], [-4.94, 5.4, 11.14], [-0.99, 3.09, 11.16], [-2.54, 4.99, 11.11], [-3.37, 7.29, 10.77], [0.41, 10.95, 0.89], [-9.68, 11.01, 0.81], [-10.97, 13.15, 0.72], [-5.87, 8.7, 0.81], [-7.14, 10.89, 0.76], [-8.45, 13.13, 0.72], [-3.37, 8.75, 0.72], [-4.59, 10.93, 0.69], [-5.95, 13.09, 0.68], [-0.92, 8.75, 0.81], [-2.1, 11.01, 0.77], [-3.4, 13.19, 0.69], [1.61, 8.75, 0.76], [-7.17, 8.01, 2.86], [-8.44, 10.22, 2.86], [-9.71, 12.42, 2.83], [-4.63, 8.02, 2.83], [-5.9, 10.22, 2.82], [-7.18, 12.4, 2.8], [-2.13, 8.02, 2.83], [-3.38, 10.22, 2.8], [-4.65, 12.4, 2.78], [-5.91, 14.58, 2.82], [-0.87, 10.22, 2.86], [-2.13, 12.42, 2.83], [-3.38, 14.6, 2.82], [-8.43, 11.68, 4.88], [-9.7, 13.86, 4.89], [-4.65, 9.49, 4.89], [-5.91, 11.68, 4.89], [-7.16, 13.86, 4.88], [-2.12, 9.5, 4.89], [-3.39, 11.68, 4.9], [-4.64, 13.85, 4.9], [0.42, 9.5, 4.89], [-0.86, 11.69, 4.91], [-10.97, 11.67, 4.88], [-5.92, 7.29, 4.89], [-7.18, 9.48, 4.89], [-7.17, 10.92, 6.97], [-8.42, 13.12, 6.92], [-3.37, 8.78, 6.92], [-4.64, 10.94, 7.0], [-5.91, 13.12, 7.0], [-0.84, 8.78, 6.94], [-2.1, 10.98, 6.97], [-3.39, 13.13, 7.0], [1.65, 8.76, 6.96], [0.41, 10.96, 6.96], [-9.7, 10.93, 6.93], [-10.98, 13.13, 6.92], [-5.93, 8.76, 6.94], [-5.86, 10.17, 9.1], [-7.19, 12.29, 9.03], [-2.07, 8.0, 8.9], [-3.27, 10.27, 9.04], [-4.64, 12.4, 9.1], [-5.96, 14.56, 9.09], [-0.81, 10.21, 9.03], [-2.09, 12.5, 9.12], [-3.45, 14.65, 9.06], [-7.19, 8.05, 9.02], [-8.47, 10.18, 9.04], [-9.74, 12.39, 8.9], [-4.63, 8.08, 8.9], [-4.21, 9.58, 11.14], [-5.8, 11.53, 11.2], [-7.28, 13.48, 11.13], [-1.79, 9.15, 11.11], [-3.28, 11.86, 11.2], [-4.77, 13.88, 11.2], [0.6, 9.48, 11.17], [-0.93, 11.47, 11.17], [-11.23, 11.96, 11.13], [-5.79, 7.72, 11.1], [-7.26, 9.64, 11.18], [-8.83, 11.56, 11.1], [-9.69, 13.86, 10.77], [9.26, 13.13, 0.89], [-0.83, 13.2, 0.82], [-2.12, 15.34, 0.73], [2.98, 10.9, 0.81], [1.72, 13.09, 0.77], [0.4, 15.32, 0.73], [5.48, 10.94, 0.72], [4.26, 13.12, 0.68], [2.9, 15.28, 0.69], [7.93, 10.93, 0.81], [6.76, 13.19, 0.76], [5.46, 15.38, 0.68], [10.46, 10.93, 0.76], [1.69, 10.21, 2.86], [0.41, 12.43, 2.87], [-0.86, 14.61, 2.86], [4.22, 10.22, 2.83], [2.96, 12.41, 2.82], [1.67, 14.59, 2.82], [6.72, 10.2, 2.83], [5.47, 12.4, 2.8], [4.21, 14.59, 2.78], [2.93, 16.76, 2.83], [7.99, 12.4, 2.85], [6.72, 14.6, 2.82], [5.46, 16.78, 2.8], [0.42, 13.88, 4.93], [-0.85, 16.06, 4.94], [4.2, 11.68, 4.88], [2.95, 13.87, 4.89], [1.68, 16.05, 4.92], [6.73, 11.68, 4.88], [5.47, 13.86, 4.89], [4.21, 16.04, 4.89], [9.27, 11.67, 4.89], [8.0, 13.86, 4.89], [-2.12, 13.86, 4.92], [2.94, 9.48, 4.89], [1.68, 11.69, 4.89], [1.7, 13.13, 6.98], [0.42, 15.35, 7.03], [5.48, 10.96, 6.92], [4.22, 13.14, 6.99], [2.95, 15.31, 6.98], [8.02, 10.95, 6.93], [6.75, 13.15, 6.96], [5.47, 15.32, 6.99], [10.51, 10.93, 6.98], [9.27, 13.13, 6.95], [-0.84, 13.16, 7.0], [-2.12, 15.32, 6.99], [2.93, 10.95, 6.93], [3.0, 12.38, 9.09], [1.67, 14.51, 9.05], [6.78, 10.19, 8.9], [5.57, 12.44, 9.03], [4.22, 14.59, 9.09], [2.89, 16.74, 9.05], [8.03, 12.39, 9.03], [6.74, 14.65, 9.09], [5.39, 16.85, 9.03], [1.67, 10.26, 9.03], [0.4, 12.39, 9.04], [-0.87, 14.65, 9.07], [4.21, 10.27, 8.9], [4.59, 11.76, 11.13], [2.99, 13.74, 11.2], [1.39, 15.63, 11.15], [7.02, 11.37, 11.11], [5.54, 14.0, 11.2], [4.01, 16.03, 11.19], [9.43, 11.68, 11.17], [7.9, 13.7, 11.18], [-2.32, 14.32, 11.15], [3.06, 9.87, 11.1], [1.61, 11.79, 11.17], [-0.0, 13.68, 11.14], [-3.29, 16.53, 11.13], [4.65, 2.51, 11.25]], "top_of_the_easiest_route_A": [[1.26, 7.54, 19.55], [5.49, 3.16, 19.59], [-1.69, 6.8, 19.56], [3.37, 5.35, 19.55], [2.53, 2.43, 19.56], [-4.65, 6.08, 19.56], [0.41, 4.61, 19.55], [-0.44, 1.72, 19.59], [-2.54, 3.87, 19.59], [0.0, 6.32, 20.85], [4.21, 1.93, 20.85], [-2.97, 5.6, 20.85], [2.1, 4.14, 20.85], [1.27, 1.22, 20.85], [2.94, 7.04, 20.85], [-0.84, 3.46, 20.9], [7.21, 2.64, 20.9], [5.0, 4.84, 20.9], [-5.07, 14.11, 19.55], [-0.83, 9.73, 19.59], [-8.01, 13.37, 19.56], [-2.95, 11.92, 19.55], [-3.79, 9.0, 19.56], [-10.97, 12.65, 19.56], [-5.91, 11.18, 19.55], [-6.76, 8.29, 19.59], [-8.87, 10.44, 19.59], [-6.32, 12.89, 20.85], [-2.11, 8.5, 20.85], [-9.29, 12.17, 20.85], [-4.23, 10.71, 20.85], [-5.05, 7.79, 20.85], [-3.38, 13.61, 20.85], [-7.16, 10.03, 20.9], [0.88, 9.21, 20.9], [-1.32, 11.41, 20.9], [3.78, 16.3, 19.55], [8.02, 11.92, 19.59], [0.84, 15.56, 19.56], [5.9, 14.11, 19.55], [5.06, 11.19, 19.56], [-2.12, 14.84, 19.56], [2.94, 13.37, 19.55], [2.09, 10.48, 19.59], [-0.02, 12.63, 19.59], [2.53, 15.08, 20.85], [6.74, 10.69, 20.85], [-0.44, 14.36, 20.85], [4.62, 12.9, 20.85], [3.8, 9.98, 20.85], [5.47, 15.8, 20.85], [1.68, 12.22, 20.9], [9.73, 11.4, 20.9], [7.53, 13.6, 20.9], [5.65, 5.27, 23.28], [-4.49, 5.15, 23.07], [0.28, 0.52, 23.12], [-0.79, 2.68, 23.28], [-1.87, 5.09, 23.12], [-3.38, 7.3, 23.03], [1.64, 2.77, 23.07], [0.53, 4.94, 23.03], [-0.96, 7.4, 23.07], [4.1, 3.13, 23.12], [3.03, 5.29, 23.03], [1.48, 7.28, 23.03], [6.5, 2.99, 23.28], [-0.67, 11.84, 23.28], [-10.81, 11.72, 23.07], [-6.04, 7.09, 23.12], [-7.12, 9.25, 23.28], [-8.19, 11.66, 23.12], [-9.7, 13.86, 23.03], [-4.68, 9.33, 23.07], [-5.79, 11.51, 23.03], [-7.28, 13.97, 23.07], [-2.22, 9.7, 23.12], [-3.29, 11.86, 23.03], [-4.84, 13.85, 23.03], [0.18, 9.56, 23.28], [8.18, 14.03, 23.28], [-1.96, 13.91, 23.07], [2.81, 9.28, 23.12], [1.73, 11.44, 23.28], [0.66, 13.85, 23.12], [-0.85, 16.05, 23.03], [4.17, 11.52, 23.07], [3.06, 13.7, 23.03], [1.57, 16.16, 23.07], [6.62, 11.89, 23.12], [5.56, 14.05, 23.03], [4.01, 16.04, 23.03], [9.03, 11.75, 23.28], [5.92, 1.48, 13.37], [3.75, 3.67, 13.37], [-3.46, 7.32, 13.29], [1.66, 5.87, 13.36], [0.85, 2.94, 13.34], [2.5, 8.72, 13.34], [-1.21, 5.12, 13.3], [6.72, 4.38, 13.39], [4.61, 6.53, 13.34], [1.24, 7.55, 14.66], [5.45, 3.16, 14.66], [-1.73, 6.8, 14.62], [3.35, 5.36, 14.68], [2.53, 2.4, 14.65], [-4.64, 6.07, 14.64], [0.42, 4.63, 14.67], [-0.4, 1.69, 14.65], [-2.51, 3.91, 14.64], [-0.02, 6.33, 15.93], [4.21, 1.94, 15.94], [-2.95, 5.59, 15.92], [2.1, 4.14, 15.94], [1.27, 1.21, 15.93], [2.95, 7.06, 15.93], [-0.84, 3.4, 15.94], [7.15, 2.68, 15.94], [5.05, 4.87, 15.94], [5.89, 1.46, 18.29], [3.79, 3.64, 18.29], [-3.38, 7.3, 18.27], [1.68, 5.84, 18.28], [0.83, 2.91, 18.29], [8.84, 2.19, 18.29], [-1.28, 5.1, 18.28], [6.74, 4.38, 18.31], [4.63, 6.57, 18.28], [-0.47, 8.04, 13.38], [-2.56, 10.23, 13.33], [-9.69, 13.88, 13.25], [-4.63, 12.41, 13.4], [-5.52, 9.5, 13.34], [-3.79, 15.29, 13.34], [-7.55, 11.68, 13.33], [0.4, 10.93, 13.37], [-1.68, 13.09, 13.34], [-5.05, 14.11, 14.68], [-0.87, 9.74, 14.66], [-8.02, 13.38, 14.62], [-2.94, 11.91, 14.67], [-3.81, 9.0, 14.64], [-10.95, 12.66, 14.61], [-5.9, 11.19, 14.68], [-6.75, 8.26, 14.65], [-8.85, 10.48, 14.64], [-6.33, 12.9, 15.93], [-2.12, 8.51, 15.92], [-9.27, 12.18, 15.91], [-4.22, 10.7, 15.94], [-5.06, 7.78, 15.92], [-3.36, 13.62, 15.93], [-7.17, 9.98, 15.93], [0.83, 9.25, 15.93], [-1.26, 11.42, 15.93], [-0.43, 8.03, 18.28], [-2.53, 10.21, 18.29], [-9.7, 13.87, 18.28], [-4.64, 12.41, 18.28], [-5.49, 9.48, 18.28], [2.52, 8.76, 18.29], [-7.6, 11.67, 18.28], [0.42, 10.95, 18.31], [-1.69, 13.13, 18.29], [8.47, 10.23, 13.36], [6.31, 12.43, 13.35], [-0.84, 16.04, 13.23], [4.2, 14.59, 13.41], [3.34, 11.69, 13.36], [5.03, 17.48, 13.35], [1.3, 13.86, 13.34], [9.29, 13.13, 13.39], [7.17, 15.29, 13.35], [3.79, 16.3, 14.69], [8.0, 11.92, 14.65], [0.83, 15.58, 14.63], [5.9, 14.11, 14.68], [5.06, 11.17, 14.63], [-2.09, 14.84, 14.63], [2.94, 13.37, 14.69], [2.1, 10.44, 14.64], [0.01, 12.65, 14.65], [2.52, 15.07, 15.94], [6.74, 10.69, 15.91], [-0.42, 14.35, 15.92], [4.64, 12.88, 15.94], [3.79, 9.97, 15.91], [5.48, 15.81, 15.94], [1.68, 12.15, 15.94], [9.7, 11.44, 15.94], [7.6, 13.62, 15.94], [8.42, 10.22, 18.28], [6.32, 12.4, 18.29], [-0.85, 16.05, 18.28], [4.21, 14.59, 18.28], [3.36, 11.67, 18.28], [11.37, 10.95, 18.29], [1.25, 13.86, 18.28], [9.27, 13.14, 18.31], [7.16, 15.32, 18.29], [6.74, 4.37, 0.89], [-3.35, 4.44, 0.81], [-4.64, 6.58, 0.72], [0.46, 2.13, 0.81], [-0.8, 4.32, 0.76], [-2.12, 6.55, 0.72], [2.96, 2.18, 0.72], [1.74, 4.36, 0.69], [0.38, 6.52, 0.69], [5.41, 2.17, 0.81], [4.24, 4.43, 0.76], [2.94, 6.61, 0.69], [7.94, 2.17, 0.76], [-0.83, 1.44, 2.85], [-2.1, 3.66, 2.85], [-3.37, 5.85, 2.83], [1.71, 1.45, 2.83], [0.44, 3.65, 2.82], [-0.84, 5.82, 2.81], [4.21, 1.44, 2.83], [2.96, 3.64, 2.81], [1.69, 5.83, 2.78], [0.42, 8.0, 2.82], [5.47, 3.63, 2.86], [4.21, 5.83, 2.83], [2.96, 8.02, 2.8], [-2.09, 5.11, 4.89], [-3.36, 7.28, 4.9], [1.7, 2.92, 4.88], [0.44, 5.1, 4.91], [-0.82, 7.28, 4.89], [4.22, 2.91, 4.89], [2.96, 5.09, 4.91], [1.7, 7.28, 4.89], [6.77, 2.9, 4.88], [5.48, 5.08, 4.91], [-4.63, 5.1, 4.89], [0.43, 0.72, 4.88], [-0.83, 2.92, 4.89], [-0.83, 4.38, 6.97], [-2.07, 6.54, 6.95], [2.98, 2.2, 6.93], [1.72, 4.37, 7.01], [0.44, 6.55, 7.02], [5.53, 2.19, 6.92], [4.22, 4.36, 7.02], [2.96, 6.56, 7.0], [8.01, 2.17, 6.98], [6.78, 4.35, 6.96], [-3.36, 4.36, 6.94], [-4.63, 6.56, 6.95], [0.42, 2.19, 6.91], [0.41, 3.61, 8.99], [-0.85, 5.79, 9.19], [4.31, 1.41, 8.87], [2.98, 3.62, 9.16], [1.68, 5.86, 9.16], [0.46, 8.05, 9.02], [5.53, 3.62, 9.02], [4.22, 5.87, 9.09], [2.93, 8.11, 8.99], [-0.84, 1.46, 9.02], [-2.11, 3.61, 9.01], [-3.37, 5.8, 8.94], [1.69, 1.45, 8.85], [0.64, 4.65, 11.18], [4.62, 2.57, 11.12], [3.05, 5.22, 11.21], [0.16, 6.95, 11.17], [7.0, 2.91, 11.18], [5.42, 4.91, 11.16], [-4.82, 5.47, 11.14], [0.6, 1.19, 11.09], [-1.01, 2.98, 11.14], [-2.47, 4.89, 11.11], [-2.91, 7.19, 10.86], [0.42, 10.94, 0.88], [-9.67, 11.0, 0.82], [-10.96, 13.14, 0.72], [-5.85, 8.7, 0.81], [-7.12, 10.89, 0.77], [-8.44, 13.12, 0.72], [-3.36, 8.74, 0.72], [-4.58, 10.93, 0.68], [-5.94, 13.09, 0.68], [-0.91, 8.73, 0.81], [-2.09, 11.0, 0.76], [-3.39, 13.18, 0.69], [1.62, 8.74, 0.76], [-7.14, 8.01, 2.86], [-8.42, 10.22, 2.87], [-9.69, 12.41, 2.84], [-4.61, 8.02, 2.84], [-5.88, 10.21, 2.83], [-7.16, 12.39, 2.8], [-2.11, 8.0, 2.84], [-3.37, 10.21, 2.8], [-4.63, 12.4, 2.78], [-5.9, 14.57, 2.82], [-0.85, 10.2, 2.84], [-2.11, 12.41, 2.82], [-3.37, 14.59, 2.8], [-8.4, 11.66, 4.89], [-9.67, 13.85, 4.88], [-4.62, 9.48, 4.9], [-5.88, 11.67, 4.9], [-7.14, 13.85, 4.89], [-2.1, 9.48, 4.88], [-3.37, 11.66, 4.9], [-4.62, 13.85, 4.89], [0.45, 9.48, 4.87], [-0.83, 11.65, 4.88], [-10.94, 11.65, 4.89], [-5.88, 7.28, 4.9], [-7.14, 9.47, 4.91], [-7.12, 10.9, 6.98], [-8.39, 13.1, 6.92], [-3.34, 8.76, 6.94], [-4.6, 10.93, 7.0], [-5.88, 13.11, 7.0], [-0.79, 8.77, 6.9], [-2.07, 10.95, 6.96], [-3.35, 13.12, 6.99], [1.7, 8.76, 6.94], [0.46, 10.94, 6.94], [-9.67, 10.9, 6.94], [-10.94, 13.13, 6.9], [-5.86, 8.74, 6.98], [-5.79, 10.13, 9.11], [-7.15, 12.26, 9.04], [-1.98, 8.04, 8.88], [-3.23, 10.24, 9.05], [-4.6, 12.38, 9.1], [-5.94, 14.54, 9.09], [-0.76, 10.21, 9.02], [-2.07, 12.45, 9.09], [-3.43, 14.64, 9.03], [-7.12, 8.04, 9.05], [-8.43, 10.16, 9.04], [-9.71, 12.34, 8.89], [-4.51, 8.02, 9.01], [-4.04, 9.46, 11.18], [-5.74, 11.45, 11.21], [-7.26, 13.39, 11.15], [-1.56, 9.11, 11.14], [-3.25, 11.81, 11.21], [-4.79, 13.82, 11.2], [0.83, 9.33, 11.2], [-0.88, 11.47, 11.15], [-11.4, 11.93, 11.15], [-5.7, 7.72, 11.13], [-7.24, 9.62, 11.17], [-8.9, 11.52, 11.12], [-9.67, 13.78, 10.77], [9.27, 13.13, 0.88], [-0.82, 13.2, 0.81], [-2.11, 15.33, 0.72], [3.0, 10.89, 0.8], [1.73, 13.08, 0.76], [0.41, 15.31, 0.72], [5.49, 10.94, 0.72], [4.27, 13.12, 0.68], [2.91, 15.28, 0.68], [7.94, 10.92, 0.81], [6.76, 13.19, 0.76], [5.46, 15.38, 0.68], [10.47, 10.93, 0.76], [1.71, 10.2, 2.84], [0.43, 12.41, 2.85], [-0.84, 14.6, 2.83], [4.24, 10.2, 2.83], [2.98, 12.4, 2.82], [1.69, 14.58, 2.8], [6.74, 10.2, 2.83], [5.49, 12.4, 2.8], [4.22, 14.59, 2.78], [2.95, 16.76, 2.82], [8.0, 12.39, 2.85], [6.73, 14.6, 2.82], [5.48, 16.78, 2.81], [0.44, 13.85, 4.88], [-0.83, 16.05, 4.88], [4.23, 11.68, 4.88], [2.97, 13.86, 4.89], [1.71, 16.04, 4.88], [6.76, 11.67, 4.89], [5.48, 13.86, 4.89], [4.23, 16.04, 4.89], [9.29, 11.66, 4.89], [8.01, 13.86, 4.89], [-2.1, 13.84, 4.87], [2.97, 9.48, 4.87], [1.7, 11.67, 4.88], [1.72, 13.11, 6.96], [0.45, 15.29, 6.9], [5.52, 10.95, 6.92], [4.24, 13.13, 6.99], [2.97, 15.31, 7.0], [8.04, 10.94, 6.94], [6.77, 13.14, 6.96], [5.49, 15.31, 7.0], [10.53, 10.93, 6.96], [9.29, 13.13, 6.94], [-0.82, 13.09, 6.91], [-2.11, 15.29, 6.89], [2.97, 10.95, 6.93], [3.03, 12.36, 9.09], [1.69, 14.48, 9.03], [6.8, 10.16, 8.91], [5.6, 12.43, 9.04], [4.24, 14.58, 9.1], [2.93, 16.75, 9.1], [8.06, 12.37, 9.03], [6.77, 14.64, 9.09], [5.43, 16.83, 9.04], [1.73, 10.25, 9.04], [0.44, 12.37, 9.02], [-0.85, 14.54, 8.87], [4.26, 10.26, 8.91], [4.7, 11.75, 11.16], [3.07, 13.68, 11.21], [1.62, 15.61, 11.15], [7.1, 11.31, 11.12], [5.58, 14.04, 11.21], [4.11, 16.04, 11.2], [9.49, 11.63, 11.17], [7.9, 13.64, 11.18], [-2.37, 14.19, 11.14], [3.16, 9.92, 11.13], [1.61, 11.78, 11.16], [0.03, 13.71, 11.09], [-0.78, 16.02, 10.71], [2.33, 2.85, 11.34]]}, "run_times": ["search for forms and paths on the learned potential PET-MAD, 10 runs (107 to 435 atoms): 4 to 2,527 s each on 8 vCPUs (AMD EPYC, Intel Xeon).", "search for forms and paths on the learned potential PET-MAD, 2 runs (434 to 436 atoms): 6,239 to 15,277 s each on 60 vCPUs (AMD EPYC, Intel Xeon).", "force constants on the learned potential PET-MAD, from which DFT's optimiser starts, 23 runs (434 to 435 atoms): 61 to 298 s each on 32 vCPUs (AMD EPYC, Intel Xeon).", "r²SCAN relaxations of forms, paths and saddles in the DFT code, 25 runs (434 to 435 atoms): 35 to 616 s each on one H100.", "search for forms and paths on the learned potential PET-MAD, 7 runs (434 to 435 atoms): 2 to 286 s each on 32 vCPUs (AMD EPYC, Intel Xeon).", "r²SCAN single point, with a search for lower electronic states, in the DFT code, 19 runs (107 to 435 atoms): 37 to 354 s each on one H100.", "PBEsol stresses of the perfect crystal, for its lattice, in the DFT code (1 atoms): 4 s on 16 vCPUs (AMD EPYC).", "PBEsol single point, with a search for lower electronic states, in the DFT code, 12 runs (107 to 435 atoms): 22 to 92 s each on one H100.", "RPBE stresses of the perfect crystal, for its lattice, in the DFT code (1 atoms): 5 s on 16 vCPUs (AMD EPYC).", "RPBE single point, with a search for lower electronic states, in the DFT code, 12 runs (107 to 435 atoms): 24 to 117 s each on one H100.", "r²SCAN relaxations of forms, paths and saddles in the DFT code, 8 runs (107 to 109 atoms): 103 to 1,361 s each on 8 vCPUs (AMD EPYC, AMD EPYC 9755, Intel Xeon 6975P-C)."]}